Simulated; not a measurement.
{"material": "amorphous SiO₂/largely crystalline HfO₂ with an oxide layer of 75% Sc and 25% Ta", "family": "dipole layers between amorphous silica and largely crystalline hafnia", "design": {"dopant": "Ta", "codopant": "Sc", "share": 75}, "added_cations_1e14_per_cm2": {"Sc": 5.44, "Ta": 1.81}, "method": "Learned potentials made this structure. NEP89 quenched the two films, and PET-MAD relaxed them, and then, with every mass set to 25 u, melted the middle of the stack at 5000 K, held it at 3200 K for 4.5 ps, cooled it to 1400 K in 9 ps and then to 100 K, and relaxed it. r²SCAN at 500 eV (PAW, Γ point, dipole correction) then relaxed it for up to 12 steps, towards 0.12 eV/Å. Atoms tagged 0 stayed where the potentials put them, and those tagged 2 moved as one body. The undoped stacks' and crystalline oxides' values were calculated beforehand in the DFT code, with the same PAW files. A threshold shift is the vacuum step of a blank, which is the same stack with a layer of HfO₂, less this stack's.", "check_against_measurements": "This method missed its check: for six elements, differences between mean shifts were 0.32 V off, where 0.25 was allowed and predicting no change gives 0.44. That supports a large change's direction, and not its size. The other quantities are unchecked. Measured with Sc alone, in other stacks: −0.05 V for a whole film of its oxide, with fixed charge taken out (Adachi et al., ECS Transactions 11(4), 157, 2007).", "limits": "There is no silicon channel, gate metal or fixed charge, and the layer was put at the interface by hand. The potentials have no explicit long-range electrostatics. PET-MAD's energies favour large dipoles more than r²SCAN's do, so it probably exaggerates differences between layers. The slab's free faces can set its gap. The melt's height is fixed by an assumed volume for each oxide, which the added thickness mostly repeats.", "note": "This is one small glass. Its step scatters from glass to glass by 0.6 to 1.2 V, depending on the layer, so only the mean of many is a prediction. A state's shares are as the DFT code divides it among the atoms, and another division would give other shares.", "zero_of_the_shifts": "The blank only adds HfO₂ to HfO₂, which should shift nothing, yet its vacuum step lies 0.26 ± 0.05 V from that of the stack with no layer, for an unknown cause. So the zero of these shifts is unsure by about that much, and those from the blank were mostly more negative than the measured ones. This layer's mean shift is negative from the blank and positive from the stack with no layer, so the calculation doesn't show which way it moves a threshold.", "threshold_shift_of_all_cells_V": {"mean": -0.131, "standard_error": 0.081, "cells": 126, "mean_from_the_stack_with_no_layer": 0.129}, "r2SCAN": {"vacuum_step_hafnia_less_silica_eV": -0.326, "slab_gap_eV": 3.749, "highest_filled_state_shares": {"Si": 0.0, "O": 0.95, "Hf": 0.05, "Sc": 0.0, "Ta": 0.0}, "lowest_empty_state_shares": {"Si": 0.0, "O": 0.35, "Hf": 0.11, "Sc": 0.06, "Ta": 0.48}, "threshold_shift_V": -1.452, "largest_force_left_eV_per_angstrom": 0.112, "dopants": {"Sc": {"effective_coordination_number": 4.58, "oxygen_bond_angstrom": 2.057, "share_of_its_oxygens_on_Si": 0.69, "share_of_its_oxygens_on_Hf": 0.38}, "Ta": {"effective_coordination_number": 4.83, "oxygen_bond_angstrom": 1.949, "share_of_its_oxygens_on_Si": 0.09, "share_of_its_oxygens_on_Hf": 0.73}}, "Si_O_Si_bridges": 37, "oxygens_on_one_Si": 21, "O_O_bonds": 0}, "structure_from_the_learned_potentials": {"cell_angstrom": [10.5, 10.5, 29.0], "elements": "Si O O Si O O O O O O O O O O Si O O O O Si O Si O Si O O O Si O O Si O Si Si O O O O O Si O O Si Si Si Si Si O O O O O O Si Si O O O Si Si Si Si O O O O O O Si Si O O O O O Hf O O Hf Hf O O O Hf Hf O Hf O Hf O O Hf O O O O O O O O O O Hf Hf O Hf O Hf Hf Hf O O Hf O O O O O O O O Hf O O O O O O Hf O O Hf O Hf Hf O Hf O Hf Hf Hf O O O O O O Sc O O O O Ta O Sc O O Sc Sc O O Ta O O Sc Sc", "tags": "0110000011001011011111110101001001100110111010111110011011000011000001101222211212122212221112222212212111211111211122111211212112221111222121221111111111111111111111", "positions_angstrom": [[5.218, 5.362, 7.995], [3.542, 2.196, 12.073], [0.982, 4.557, 9.373], [4.324, 3.213, 6.106], [1.137, 1.319, 5.921], [6.629, 0.207, 6.124], [0.399, 10.289, 8.076], [4.559, 6.758, 7.436], [8.342, 4.829, 15.089], [0.706, 5.0, 12.216], [2.836, 3.386, 5.464], [2.194, 7.564, 6.652], [5.54, 6.562, 11.927], [7.838, 1.337, 8.241], [1.102, 2.922, 9.247], [9.295, 5.434, 10.266], [4.456, 1.588, 6.234], [9.206, 10.211, 9.758], [5.475, 8.503, 9.985], [1.883, 4.933, 13.386], [5.667, 5.803, 9.504], [4.529, 9.672, 9.406], [3.855, 0.092, 10.496], [4.799, 5.096, 16.49], [0.028, 6.51, 5.503], [1.008, 8.416, 13.519], [10.154, 7.907, 7.657], [3.982, 0.681, 11.997], [5.563, 3.87, 5.23], [4.366, 4.037, 7.528], [9.643, 5.362, 11.888], [4.326, 9.26, 6.283], [7.028, 4.199, 5.931], [9.913, 4.676, 9.014], [0.197, 8.229, 10.24], [3.38, 8.829, 8.648], [7.637, 2.713, 6.14], [2.567, 0.046, 12.797], [4.196, 6.584, 16.657], [1.472, 2.885, 6.2], [3.397, 8.162, 12.466], [8.574, 7.719, 17.982], [6.119, 7.092, 10.466], [0.607, 7.782, 6.333], [2.475, 9.052, 13.496], [0.201, 0.11, 6.454], [9.471, 10.189, 14.428], [7.648, 7.493, 10.694], [1.963, 3.4, 13.93], [7.481, 2.381, 13.574], [10.06, 2.149, 12.861], [1.792, 2.91, 7.792], [9.182, 0.542, 6.143], [4.264, 6.885, 12.904], [8.779, 1.302, 9.549], [9.522, 5.233, 7.553], [8.202, 1.914, 10.926], [1.374, 2.013, 10.474], [10.381, 8.952, 8.889], [7.81, 1.194, 6.639], [5.103, 0.162, 6.676], [3.623, 8.076, 7.222], [9.832, 2.806, 9.044], [8.56, 4.236, 12.302], [5.194, 0.178, 8.284], [0.514, 9.245, 5.619], [6.644, 5.122, 7.226], [0.252, 3.848, 5.727], [9.777, 5.136, 5.966], [8.605, 2.59, 12.398], [0.38, 0.263, 14.986], [8.309, 4.967, 5.244], [0.223, 1.543, 18.808], [5.373, 8.455, 21.946], [5.375, 5.736, 21.761], [1.877, 6.99, 23.343], [1.876, 5.737, 21.761], [3.646, 9.59, 20.041], [10.026, 3.442, 18.548], [5.371, 1.735, 23.335], [5.767, 4.976, 17.85], [3.622, 0.442, 23.699], [4.238, 10.401, 17.225], [7.122, 9.573, 22.232], [0.124, 4.328, 22.249], [1.871, 3.21, 21.953], [1.861, 8.634, 19.462], [7.12, 2.882, 23.769], [8.87, 1.735, 23.337], [8.873, 3.213, 21.956], [5.635, 4.792, 15.153], [6.676, 3.148, 18.573], [6.909, 7.095, 20.01], [7.122, 8.137, 23.765], [1.867, 0.487, 21.748], [8.877, 5.741, 21.767], [8.87, 0.488, 21.748], [1.875, 8.457, 21.945], [10.466, 9.485, 20.126], [0.121, 2.882, 23.77], [5.372, 0.484, 21.747], [7.254, 7.036, 15.945], [3.623, 4.325, 22.242], [0.65, 0.594, 16.98], [0.598, 7.028, 19.632], [5.298, 5.966, 19.708], [3.625, 8.139, 23.764], [1.913, 5.422, 19.578], [7.786, 9.086, 16.664], [9.076, 0.415, 19.588], [6.487, 2.282, 16.512], [3.695, 4.585, 20.101], [5.374, 6.989, 23.344], [3.253, 7.028, 19.328], [6.008, 8.854, 17.791], [5.205, 1.737, 18.684], [7.12, 0.44, 23.704], [3.627, 5.694, 23.716], [9.258, 8.725, 15.205], [8.316, 2.288, 19.316], [8.312, 0.619, 15.181], [3.624, 9.573, 22.228], [6.644, 4.385, 20.111], [0.316, 4.224, 20.201], [7.124, 5.694, 23.722], [8.252, 3.89, 17.349], [8.874, 8.46, 21.954], [1.526, 9.501, 17.752], [8.264, 2.797, 15.57], [5.374, 3.209, 21.95], [0.131, 5.694, 23.725], [1.87, 1.735, 23.336], [9.008, 5.437, 18.849], [5.313, 10.217, 19.15], [4.687, 8.462, 16.024], [6.268, 9.494, 15.292], [0.125, 9.575, 22.23], [0.119, 0.44, 23.705], [8.876, 6.992, 23.35], [8.895, 7.106, 19.893], [7.123, 4.327, 22.247], [7.218, 10.038, 19.96], [3.621, 2.883, 23.765], [0.128, 8.138, 23.763], [9.084, 10.38, 17.617], [9.314, 6.722, 12.743], [1.387, 5.648, 14.749], [9.124, 8.534, 11.485], [1.253, 4.451, 17.871], [10.135, 6.33, 16.388], [9.056, 9.926, 12.894], [4.571, 1.415, 14.941], [4.282, 1.717, 16.684], [10.238, 2.68, 16.378], [6.822, 5.962, 14.246], [3.284, 5.579, 12.891], [2.32, 1.782, 16.669], [1.658, 3.725, 16.036], [1.588, 1.941, 12.519], [5.369, 0.163, 12.596], [5.089, 7.237, 14.258], [8.507, 5.906, 16.956], [3.755, 3.827, 16.621], [3.135, 9.067, 14.971], [6.292, 0.7, 14.19], [10.466, 7.126, 14.525]]}, "structure_after_r2SCAN": {"cell_angstrom": [10.5, 10.5, 29.0], "elements": "Si O O Si O O O O O O O O O O Si O O O O Si O Si O Si O O O Si O O Si O Si Si O O O O O Si O O Si Si Si Si Si O O O O O O Si Si O O O Si Si Si Si O O O O O O Si Si O O O O O Hf O O Hf Hf O O O Hf Hf O Hf O Hf O O Hf O O O O O O O O O O Hf Hf O Hf O Hf Hf Hf O O Hf O O O O O O O O Hf O O O O O O Hf O O Hf O Hf Hf O Hf O Hf Hf Hf O O O O O O Sc O O O O Ta O Sc O O Sc Sc O O Ta O O Sc Sc", "tags": "0110000011001011011111110101001001100110111010111110011011000011000001101222211212122212221112222212212111211111211122111211212112221111222121221111111111111111111111", "positions_angstrom": [[5.218, 5.362, 7.995], [3.397, 2.037, 12.169], [0.942, 4.542, 9.373], [4.324, 3.213, 6.106], [1.137, 1.319, 5.921], [6.629, 0.207, 6.124], [0.399, 10.289, 8.076], [4.559, 6.758, 7.436], [7.958, 4.554, 14.988], [0.555, 4.734, 12.144], [2.836, 3.386, 5.464], [2.194, 7.564, 6.652], [5.386, 6.51, 11.879], [7.838, 1.337, 8.241], [1.071, 2.909, 9.235], [9.183, 5.311, 10.257], [4.456, 1.588, 6.234], [9.194, 10.108, 9.68], [5.49, 8.499, 9.978], [1.721, 4.768, 13.325], [5.663, 5.793, 9.496], [4.532, 9.664, 9.401], [3.792, 0.08, 10.45], [4.41, 4.845, 16.379], [0.028, 6.51, 5.503], [0.639, 8.263, 13.214], [10.154, 7.907, 7.657], [3.801, 0.518, 12.001], [5.563, 3.87, 5.23], [4.366, 4.037, 7.528], [9.493, 5.129, 11.874], [4.326, 9.26, 6.283], [7.028, 4.199, 5.931], [9.87, 4.621, 9.003], [0.24, 8.192, 10.211], [3.38, 8.829, 8.648], [7.637, 2.713, 6.14], [2.318, -0.144, 12.648], [3.793, 6.33, 16.53], [1.472, 2.885, 6.2], [3.109, 7.959, 12.296], [8.202, 7.391, 17.882], [6.093, 7.072, 10.48], [0.607, 7.782, 6.333], [2.142, 8.844, 13.289], [0.201, 0.11, 6.454], [9.151, 9.943, 14.365], [7.624, 7.41, 10.771], [1.761, 3.252, 13.913], [7.25, 2.137, 13.461], [9.887, 1.948, 12.888], [1.792, 2.91, 7.792], [9.182, 0.542, 6.143], [4.029, 6.736, 12.778], [8.762, 1.189, 9.529], [9.522, 5.233, 7.553], [8.127, 1.747, 10.878], [1.315, 1.95, 10.432], [10.381, 8.952, 8.889], [7.81, 1.194, 6.639], [5.103, 0.162, 6.676], [3.623, 8.076, 7.222], [9.814, 2.79, 9.018], [8.405, 4.009, 12.24], [5.194, 0.178, 8.284], [0.514, 9.245, 5.619], [6.644, 5.122, 7.226], [0.252, 3.848, 5.727], [9.777, 5.136, 5.966], [8.443, 2.371, 12.373], [0.063, -0.053, 14.965], [8.309, 4.967, 5.244], [-0.167, 1.236, 18.734], [4.961, 8.105, 21.833], [4.962, 5.386, 21.649], [1.465, 6.641, 23.23], [1.464, 5.387, 21.649], [3.244, 9.27, 19.926], [9.635, 3.136, 18.445], [4.959, 1.385, 23.222], [5.384, 4.717, 17.728], [3.21, 0.092, 23.587], [3.826, 10.096, 17.117], [6.71, 9.223, 22.119], [-0.288, 3.978, 22.136], [1.459, 2.86, 21.84], [1.454, 8.311, 19.394], [6.708, 2.532, 23.656], [8.458, 1.385, 23.225], [8.461, 2.864, 21.844], [5.236, 4.566, 15.03], [6.294, 2.872, 18.435], [6.512, 6.761, 19.918], [6.71, 7.787, 23.653], [1.455, 0.137, 21.636], [8.465, 5.392, 21.655], [8.458, 0.138, 21.636], [1.463, 8.107, 21.832], [10.058, 9.169, 20.015], [-0.291, 2.532, 23.658], [4.96, 0.134, 21.635], [6.918, 6.762, 15.838], [3.211, 3.975, 22.129], [0.286, 0.275, 16.949], [0.199, 6.706, 19.557], [4.878, 5.659, 19.61], [3.213, 7.789, 23.651], [1.518, 5.098, 19.49], [7.41, 8.771, 16.583], [8.666, 0.113, 19.492], [6.135, 1.961, 16.306], [3.294, 4.25, 19.99], [4.962, 6.639, 23.232], [2.866, 6.7, 19.255], [5.602, 8.53, 17.692], [4.852, 1.429, 18.519], [6.708, 0.091, 23.592], [3.214, 5.344, 23.604], [8.902, 8.457, 15.091], [7.917, 1.983, 19.17], [7.998, 0.369, 15.107], [3.212, 9.224, 22.115], [6.24, 4.047, 19.989], [-0.079, 3.888, 20.092], [6.712, 5.344, 23.609], [7.864, 3.605, 17.223], [8.462, 8.11, 21.841], [1.152, 9.162, 17.666], [7.954, 2.528, 15.461], [4.962, 2.859, 21.837], [-0.281, 5.345, 23.612], [1.458, 1.385, 23.223], [8.64, 5.123, 18.726], [4.907, 9.907, 19.035], [4.273, 8.22, 15.914], [5.901, 9.265, 15.255], [-0.287, 9.226, 22.117], [-0.294, 0.09, 23.592], [8.464, 6.642, 23.237], [8.494, 6.77, 19.802], [6.711, 3.978, 22.134], [6.811, 9.729, 19.828], [3.209, 2.533, 23.653], [-0.284, 7.788, 23.651], [8.72, 10.05, 17.529], [9.197, 6.46, 12.764], [1.218, 5.561, 14.632], [9.228, 8.294, 11.576], [0.869, 4.159, 17.775], [9.811, 6.004, 16.252], [8.812, 9.767, 12.808], [4.135, 1.108, 14.85], [3.887, 1.428, 16.59], [9.887, 2.406, 16.301], [6.471, 5.72, 14.163], [3.113, 5.38, 12.754], [1.935, 1.505, 16.622], [1.315, 3.428, 15.984], [1.425, 1.813, 12.472], [5.132, -0.097, 12.621], [4.769, 7.058, 14.179], [8.173, 5.611, 16.83], [3.398, 3.545, 16.534], [2.708, 8.765, 14.799], [5.979, 0.513, 14.23], [10.276, 6.971, 14.508]]}, "run_times": ["melt and quench of 2 cells with the learned potential PET-MAD, 64 runs (166 atoms): 2,144 to 5,477 s each on 4 vCPUs (AMD EPYC, Intel Xeon).", "r²SCAN relaxation, 127 runs (166 atoms): 121 to 1,001 s each on 16 vCPUs (AMD EPYC, Intel Xeon).", "HSE06 single point, 4 runs (166 atoms): 422 to 528 s each on 16 vCPUs (AMD EPYC)."]}